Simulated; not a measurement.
{"formula": "Ba6Mn5O15", "space_group": "R32", "property": "magnetic ground state among collinear orders", "method": {"name": "r²SCAN+U (U = 1.7 eV on Mn)", "program": "dft", "known_error": "On oxides and halides with a U in our tests, it told rightly whether a magnet has a net moment or is an antiferromagnet in 158 of 184, missed measured ordered moments by 0.3 μB on average, and gave an order to 10 of 11 that really have none. Its competing phases and elements may have used one too. Put on one zero, their energies agreed within 0.13 meV per atom in nine of ten, but about one magnetic run in fifty ended in another state."}, "notes": ["The moments are spins alone, and a site's is that within a sphere whose radius is about 0.4 of its atom's shortest bond.", "A label such as Mn1 counts that element's sites, in the structure's order.", "In our tests on oxides, the gap in r²SCAN with a U missed measured ones by 0.5 eV on average, and was about as often too wide as too narrow."], "caution": "Some of these results are doubtful; see the notes after them.", "structure": {"cell": {"a": 10.062, "c": 12.893}, "sites": [["Ba", "9d", 0.6467, 0, 0], ["Ba", "9e", 0.3325, 0, 0.5], ["Mn", "3a", 0, 0, 0], ["Mn", "6c", 0, 0, 0.2069], ["Mn", "6c", 0, 0, 0.4041], ["O", "9e", 0.8548, 0, 0.5], ["O", "18f", 0.007, 0.8532, 0.1257], ["O", "18f", 0.0072, 0.1516, 0.6861]], "relaxed_in": "r²SCAN+U (U = 1.7 eV on Mn)", "starting_structure": "a guess, made by putting other elements into another crystal's structure, and relaxing or resizing it with learned potentials"}, "values": {"magnetic_order": "antiferromagnetic", "kind_of_order_is_decided_in_this_method": true, "net_moment_μB_per_formula_unit": 0.0, "site_moments_μB": {"Mn1": [4.19, -4.19], "Mn2": [2.52, -2.52], "Mn3": [2.54, -2.54], "O2": [0.04, -0.04]}, "list_of_orders": [{"order": "the ground state's order (spins opposed in all of the Mn3–Mn3 pairs at 2.50 Å, all of the Mn2–Mn3 pairs at 2.56 Å and all at 5.85 Å)", "energy_meV_per_magnetic_atom": -64}, {"order": "spins opposed in all of the Mn3–Mn3 pairs at 2.50 Å, all of the Mn2–Mn3 pairs at 2.56 Å and 1/3 at 5.85 Å", "energy_meV_per_magnetic_atom": -64}, {"order": "spins opposed in all of the Mn3–Mn3 pairs at 2.50 Å, half of the Mn2–Mn3 pairs at 2.56 Å and half at 5.85 Å", "energy_meV_per_magnetic_atom": -59}, {"order": "parallel spins", "energy_meV_per_magnetic_atom": 0}]}, "ground_state": {"method": "r²SCAN+U", "program": "dft", "energy_above_hull_meV_per_atom": 1}, "notes_on_the_results": {"notes": ["By their coarse meshes of k-points, the list's energies can be several meV off.", "Spins are opposed in all of the Mn3–Mn3 pairs at 2.47 Å and in all of the Mn2–Mn3 pairs at 2.54 Å.", "This is the lowest state found from 22 collinear starts. The list's distances and energies, per Mn, are from rougher runs with fewer k-points, on the structure relaxed from parallel spins. With the two compared states relaxed and with the full k-points, this state lies 67 meV per Mn below parallel spins. The list leaves out further states, from −54 up."]}}